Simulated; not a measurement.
{"formula": "GaV2O6", "space_group": "Cm", "property": "Bader charges", "method": {"name": "r²SCAN+U (U = 1 eV on V), with Bader's analysis of the density", "program": "our DFT code", "known_error": "In our tests on over 100 crystals, our DFT code's and VASP's mean charges of an element differed by 0.01 e in the median, and by about 0.3 e at most, in perchlorates, where our DFT code's match a calculation with all the electrons."}, "notes": ["Sites are numbered by element in the order of the structure's list, and are given only where an element's atoms differ by 0.05 e or more.", "A Bader charge is not an oxidation state: in a salt it's usually smaller, and in an alloy it also counts how the atoms share the space.", "Our own script averages the atoms' charges, and gives any maximum of the density on a bond between two like atoms of a non-metal or metalloid to those atoms.", "The remaining notes are on the crystal's structure and ground state.", "r²SCAN+U can choose the wrong magnetic order, or give one to a crystal that really has none.", "A U can give moments to a compound with one d electron that really has none, as it does the metal SrVO₃, and VO₂, whose ions really pair."], "caution": "The crystal's structure or ground state is in some doubt; see the notes after the results.", "values": {"mean_charges_e": {"Ga": 2.05, "V": 2.25, "O": -1.09}, "charges_of_unlike_sites_e": {"V1": 2.33, "V2": 2.17, "O1": -0.98, "O2": -1.17, "O3": -1.02, "O4": -1.22, "O5": -1.11, "O6": -1.05}, "mean_basin_volumes_Å3": {"Ga": 7.7, "V": 7.4, "O": 14.5}}, "structure": {"cell": {"a": 9.725, "b": 3.319, "c": 6.968, "beta": 95.01}, "sites": [["Ga", "2a", 0, 0, 0], ["V", "2a", 0.2427, 0, 0.6736], ["V", "2a", 0.7269, 0, 0.294], ["O", "2a", 0.091, 0, 0.765], ["O", "2a", 0.1722, 0, 0.3825], ["O", "2a", 0.3675, 0, 0.8583], ["O", "2a", 0.5891, 0, 0.0893], ["O", "2a", 0.7855, 0, 0.5844], ["O", "2a", 0.8737, 0, 0.1889]], "relaxed_in": "r²SCAN+U (U = 1 eV on V)", "starting_structure": "a calculated one from the Alexandria database"}, "ground_state": {"method": "r²SCAN+U", "program": "our DFT code", "energy_above_hull_meV_per_atom": 77, "magnetic_order": "ferromagnetic", "kind_of_order_is_decided_in_this_method": false}, "notes_on_the_results": {"notes": ["The basins leave out 2% of the cell, where the density is under 0.001 electrons per bohr³.", "The remaining notes are on the crystal's structure and ground state.", "The magnetic order is undecided, since the lowest states are too close to rank with confidence.", "The gap depends on the order: in r²SCAN+U and on the same k-points, another state, with opposed spins and no net moment, has a gap that is 0.08 eV wider."]}, "run_times": {"this_property": ["Our DFT code, r²SCAN+U single point with Bader charges (9 atoms, 384 k-points, spin-polarised): 28 s on 16 vCPUs (AMD EPYC)."]}}